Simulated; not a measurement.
{"formula": "NaZnP", "space_group": "P4/nmm", "property": "point defect", "of": {"defect": "Zn on P's site"}, "method": {"name": "HSE06 supercell at one k-point, with the atoms held where r²SCAN left them after a search in PBEsol, and corrected for its size", "program": "VASP 6.6.1, with our DFT code for the band gap and the permittivities, and pydefect 0.10.1 for the correction"}, "notes": ["Charges from +3 to −3 were calculated, in a supercell of 48 atoms whose images lie 10.6 Å apart. There, at one mean-value k-point, away from Γ, VASP relaxed 24 defect structures with PBEsol, and then, with r²SCAN, the best at each charge that the defect held. A relaxation stops, often at its first step in the second functional, once it is predicted to gain under 4 meV more in the first or 8 meV in the second, and that gain is counted. One that runs out of steps may have up to 50 meV left. The size correction (after Kumagai and Oba) uses a static permittivity of 10.8 to 18.2 by axis.", "Each charge's spin was chosen at a k-point that splits degenerate levels, and in PBEsol unless another came close there, so a higher one may be the true one. Only the nearest neighbours are listed, so longer bonds may be left out.", "The remaining notes are on the crystal's structure and ground state.", "A real form can lie above another if it is made at high pressure or temperature. DFT can also misrank two forms, as r²SCAN puts rutile above anatase, and hcp Co above bcc.", "The gap in r²SCAN is typically 20 to 30% too narrow, by our tests."], "caution": "Some of these results are doubtful; see the notes after them.", "values": {"host_band_gap_eV": 1.77, "stable_charges": [2, 1, 0, -1, -2, -3], "transition_levels": [{"charges": "+2/+1", "above_valence_band_eV": 0.05, "below_conduction_band_eV": 1.71}, {"charges": "+1/0", "above_valence_band_eV": 0.51, "below_conduction_band_eV": 1.25}, {"charges": "0/-1", "above_valence_band_eV": 1.06, "below_conduction_band_eV": 0.71}, {"charges": "-1/-2", "above_valence_band_eV": 1.29, "below_conduction_band_eV": 0.48}, {"charges": "-2/-3", "above_valence_band_eV": 1.64, "below_conduction_band_eV": 0.12}]}, "structure": {"origin_choice": 2, "cell": {"a": 4.03, "c": 6.864}, "sites": [["Na", "2c", 0.25, 0.25, 0.3552], ["Zn", "2a", 0.75, 0.25, 0], ["P", "2c", 0.25, 0.25, 0.7886]], "relaxed_in": "r²SCAN", "starting_structure": "a calculated one from the Materials Project"}, "ground_state": {"method": "r²SCAN", "program": "our DFT code", "energy_above_hull_meV_per_atom": 21, "magnetic_order": "none"}, "notes_on_the_results": {"notes": ["VASP then ran HSE06 on seven of the defect's structures and on the perfect cell, with the atoms held. Those are the states that were stable in r²SCAN or might become so, and the hybrid hasn't tested any other charge. The valence-band top is the perfect cell's highest level, moved by r²SCAN's step from its k-point to the true top, and the gap of 1.8 eV is HSE06's by our DFT code.", "As the Fermi level rises through the gap, the defect's charge goes from +2 to +1, then 0, then −1, then −2, then −3. (+2/+1) lies 0.05 eV above the valence-band top and 1.71 eV below the conduction-band bottom. (+1/0) lies 0.51 eV above the valence-band top and 1.25 eV below the conduction-band bottom. (0/−1) lies 1.06 eV above the valence-band top and 0.71 eV below the conduction-band bottom. (−1/−2) lies 1.29 eV above the valence-band top and 0.48 eV below the conduction-band bottom. (−2/−3) lies 1.64 eV above the valence-band top and 0.12 eV below the conduction-band bottom.", "Counting from the valence-band top, the study from r²SCAN's energies, in the same gap, has (+2/+1) at 0.05 eV; (+1/0) at 0.55 eV; (0/−1) at 1.02 eV; (−1/−2) at 1.26 eV; (−2/−3) at 1.65 eV.", "At a charge of −3, it has 4 Zn at 2.47 Å and 5 Na at 2.79 to 2.91 Å, where P had 4 Zn at 2.48 Å and 5 Na at 2.97 to 3.02 Å, and lies 0.3 Å off the site. At a charge of −2, with one unpaired electron and 34% of the atoms' spin on one Zn, it has 4 Zn at 2.44 Å and 5 Na at 2.93 to 2.99 Å, where P had 4 Zn at 2.48 Å and 5 Na at 2.97 to 3.02 Å. At a charge of −1, with two unpaired electrons, it has 4 Zn at 2.49 Å and 5 Na at 3.00 to 3.04 Å, where P had 4 Zn at 2.48 Å and 5 Na at 2.97 to 3.02 Å. At a charge of 0, with one unpaired electron and 33% of the atoms' spin on one Zn, it has 4 Zn at 2.53 Å and 5 Na at 3.07 Å, where P had 4 Zn at 2.48 Å and 5 Na at 2.97 to 3.02 Å. At a charge of +1, it has 4 Zn at 2.48 Å and 5 Na at 3.16 to 3.34 Å, where P had 4 Zn at 2.48 Å and 5 Na at 2.97 to 3.02 Å, and lies 0.3 Å off the site.", "That near the valence-band top, and at so high a charge, (+2/+1) may not lie in the gap at all, given the error of the correction for the cell's size. That near the conduction-band bottom, and at so high a charge, (−2/−3) may not lie in the gap at all, given the error of the correction for the cell's size.", "In r²SCAN another spin lay about as low at a charge of +1 and −1. The hybrid wasn't run with that spin, so such a charge may be more stable than it seems here.", "The charge −1 is stable by only 0.11 eV, which is within this method's error, so it may not be stable at all.", "The remaining notes are on the crystal's structure and ground state.", "The crystal lies 21 meV per atom above another structure of this formula, one built by analogy with a form of KZnP, in space group P6_3/mmc."], "on_the_method": {"known_error": "This sort of defect wasn't checked systematically, but donors' levels deeper than 0.1 eV were 0.3 eV from measured ones on average, and anion vacancies' 0.5 eV."}}, "run_times": {"this_property": ["Our DFT code, r²SCAN single point (6 atoms, 96 k-points): 4 s on 4 vCPUs (AMD EPYC).", "Our DFT code, HSE06 single point with band energies (6 atoms, 128 k-points, bands at 3 k-points): 28 s on 16 vCPUs (AMD EPYC).", "Our DFT code, r²SCAN single point with band energies (6 atoms, 245 k-points, bands at 4 k-points): 4 s on 4 vCPUs (AMD EPYC).", "Our DFT code, r²SCAN DFPT Γ-point phonons, permittivity and Born charges with their ground state (6 atoms, 192 k-points, 1,352-point k-mesh for the density and further k-points of its own for the field's response): 36 s on 16 vCPUs (Intel Xeon).", "pydefect, finite-size charge corrections, 35 runs: 2 to 3 s each on 4 vCPUs, summing to 86 s.", "Its runs, timed or not, include those on the perfect crystal, and the semilocal search for the defect's structures."]}}